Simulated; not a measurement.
{"title": "Electromigration barriers: the Al adatom on OsAl(100)", "crystal": {"formula": "OsAl", "structure": "CsCl type", "space group": "Pm-3m (221)", "r²SCAN conventional cell's edges in Å, and its angles": [2.998, 2.998, 2.998, 90.0, 90.0, 90.0]}, "face": "An ideal cut, bare and relaxed, with no search for a reconstruction or segregation. It has Al outermost. Of this plane's 2 ideal cuts it's the lowest in r²SCAN, at the exact composition. Those cuts are all between whole layers. A face with only part of its top layer wasn't among them, and can be lower.", "method": "Plane-wave PAW DFT, in a periodic slab of 112 atoms, 8.8 Å thick, with its lowest layers held, about 15 Å of vacuum and a dipole correction, at the perfect crystal's lattice at 0 K, with no spin–orbit coupling or zero-point energy. The learned potential PET-MAD proposed the starting structures, and gives none of the values. Structures and vibrations are r²SCAN's, without spin, with 0.25 eV of Gaussian smearing and k-points about 0.19 Å⁻¹ apart. Energies are single points on an interpolated mesh that is twice as fine, extrapolated from 0.15 eV of smearing to none, each with a search for lower electronic and magnetic states at 0.26 Å⁻¹. PBEsol and RPBE take those structures, scaled to their own volumes of the crystal. The smooth cutoff's middle is 540 eV in r²SCAN and 360 eV in the others.", "lab_check": "This method missed its lab check. The main method differed from 11 measured barriers of a metal's own adatom, on faces of Al, Cu, Ir, Rh and W, by 22% on average (9 too high), and gave no value for 1 more. Our limit for passing is 20%. Vacancies, formation energies and compounds' faces are unchecked.", "our_tests": "In r²SCAN, on pure metals, larger slabs moved 47 defects' easiest barriers on average by 5% of their mean size (0.29 eV at most, and 8 by over 10%), their formation energies by 10% (0.22 eV, and 22), and 39 activation energies by 4% (0.28 eV, and 7). Denser k-points moved barriers and activation energies by under 1% on average, and δD's prefactor by up to twofold. Compounds' faces weren't tested so. A search can miss a lower form or route. ", "about": "As this defect travels it carries 1 Al atom with it. A migration barrier is the highest saddle of the lowest route found on which the defect advances without end, over the lowest form that has the same atoms, which needn't lie on that route. How much it carries depends on its number too, so the activation energy adds its formation energy, with atoms taken from or given to the bulk. That is an effective energy at 300 °C, with the chemical potentials that the bulk's single defects set at the exact composition. δD is its number per area in equilibrium, with its vibrations' entropy, times its diffusion coefficient and an atom's volume, on a terrace with no steps or thermal expansion. Neither δD nor the activation energy is given where it forms for under 0.15 eV in this slab, since a face with so cheap a defect wouldn't stay as it was cut. Rates are from classical harmonic transition-state theory, with the forms in equilibrium with each other, and are poor for barriers under about 0.15 eV. All methods use r²SCAN's vibrations of all the free atoms, in which any mode under 0.8 THz counts as that, but for a saddle's unstable one. Diffusion is that of a walk on the listed hops. A hop with no prefactor of its own takes that of r²SCAN's limiting one, and a form with no vibrations of its own takes the entropy of r²SCAN's lowest. The walk's count of parallel paths can be threefold off. The temperatures stand for a working chip, an accelerated test and the hottest step in making its wiring, at zero pressure. The current's force isn't calculated here. Lengths are in Å, volumes in Å³, charges in e and moments in μB. Bader charges are rough, and are left out where the program found their basins unstable.", "search": {"about": "The potential tried the extra atom's hops, alone and in exchange with a neighbour. The defect could have at most two further misplaced atoms or empty sites, within about 5 Å, and no deeper than 1.6 Å. That width left out its displaced neighbours. A second search, from another seed, went on from the first. It sought no saddle over 7 eV. r²SCAN screened the likely hops by single points, and refined the lowest routes by climbing-image elastic bands.", "on the potential": {"forms": 3, "elastic bands": 6}, "in r²SCAN": {"single points": 3, "relaxations": 1, "elastic bands": 1}}, "supercell": [[11.9907, 0.0, 0.0], [0.0, 11.9907, 0.0], [0.0, 0.0, 24.0]], "top layers of the clean face, in r²SCAN": {"Al": {"mean Bader charge": 1.88}, "Os": {"mean Bader charge": -2.99}}, "forms, with energies over each method's lowest": [{"form": 1, "energy, eV": {"r²SCAN": 0.0, "PBEsol": 0.0, "RPBE": 0.0}, "in r²SCAN": {"parts": [{"part": "Al adatom", "height over the top": 1.87, "straight beneath": "Os, 3.3 down", "neighbours": {"Al": "4 at 2.68", "Os": "1 at 3.28"}, "Bader charge": -0.44}], "structure": {"elements, in order": "Al32Os16Al33Os32", "positions": [[0.0, 0.0, 6.5], [0.0, 0.0, 9.4977], [0.0, 2.9977, 6.5], [0.0, 2.9977, 9.4977], [0.0, 5.9953, 6.5], [0.0, 5.9953, 9.4977], [0.0, 8.993, 6.5], [0.0, 8.993, 9.4977], [2.9977, 0.0, 6.5], [2.9977, 0.0, 9.4977], [2.9977, 2.9977, 6.5], [2.9977, 2.9977, 9.4977], [2.9977, 5.9953, 6.5], [2.9977, 5.9953, 9.4977], [2.9977, 8.993, 6.5], [2.9977, 8.993, 9.4977], [5.9953, 0.0, 6.5], [5.9953, 0.0, 9.4977], [5.9953, 2.9977, 6.5], [5.9953, 2.9977, 9.4977], [5.9953, 5.9953, 6.5], [5.9953, 5.9953, 9.4977], [5.9953, 8.993, 6.5], [5.9953, 8.993, 9.4977], [8.993, 0.0, 6.5], [8.993, 0.0, 9.4977], [8.993, 2.9977, 6.5], [8.993, 2.9977, 9.4977], [8.993, 5.9953, 6.5], [8.993, 5.9953, 9.4977], [8.993, 8.993, 6.5], [8.993, 8.993, 9.4977], [1.4988, 1.4988, 7.9988], [1.4988, 4.4965, 7.9988], [1.4988, 7.4942, 7.9988], [1.4988, 10.4918, 7.9988], [4.4965, 1.4988, 7.9988], [4.4965, 4.4965, 7.9988], [4.4965, 7.4942, 7.9988], [4.4965, 10.4918, 7.9988], [7.4942, 1.4988, 7.9988], [7.4942, 4.4965, 7.9988], [7.4942, 7.4942, 7.9988], [7.4942, 10.4918, 7.9988], [10.4918, 1.4988, 7.9988], [10.4918, 4.4965, 7.9988], [10.4918, 7.4942, 7.9988], [10.4918, 10.4918, 7.9988], [-0.0173, -0.017, 12.4714], [0.0587, 0.0587, 15.4306], [-0.0173, 3.0149, 12.4713], [0.0585, 2.9393, 15.4308], [-0.006, 5.9889, 12.4875], [0.0176, 5.9823, 15.2991], [-0.006, 8.9997, 12.4875], [0.0175, 9.0065, 15.2991], [3.0147, -0.017, 12.4714], [2.9385, 0.0582, 15.4309], [3.0147, 3.0149, 12.4713], [2.9386, 2.9399, 15.4309], [3.0032, 5.9889, 12.4875], [2.9797, 5.9821, 15.2989], [3.0033, 8.9997, 12.4875], [2.9798, 9.0065, 15.2989], [5.9885, -0.0054, 12.4878], [5.9818, 0.0179, 15.2992], [5.9885, 3.0033, 12.4877], [5.9817, 2.9802, 15.2991], [5.9884, 5.9887, 12.5019], [5.9809, 5.9813, 15.3027], [5.9884, 9.0, 12.5019], [5.9809, 9.0073, 15.3027], [8.9994, -0.0056, 12.4877], [9.0061, 0.0179, 15.2992], [8.9995, 3.0035, 12.4877], [9.0061, 2.9802, 15.2992], [8.9998, 5.9885, 12.502], [9.007, 5.9814, 15.3027], [8.9997, 9.0001, 12.502], [9.007, 9.0073, 15.3027], [1.499, 1.4991, 17.1668], [1.4987, 1.4989, 10.9799], [1.4988, 1.499, 13.8843], [1.4987, 4.4985, 10.9893], [1.4985, 4.4688, 14.0082], [1.4987, 7.4942, 11.0037], [1.4986, 7.4944, 14.0303], [1.4988, 10.4901, 10.9893], [1.4986, 10.5197, 14.0082], [4.4983, 1.4989, 10.9894], [4.468, 1.499, 14.0092], [4.5012, 4.5013, 10.9912], [4.4705, 4.4708, 14.0721], [4.4992, 7.4942, 11.0036], [4.4888, 7.4943, 14.0418], [4.5012, 10.4872, 10.9912], [4.4704, 10.5178, 14.0723], [7.4941, 1.4989, 11.0038], [7.494, 1.499, 14.0305], [7.494, 4.4994, 11.0037], [7.494, 4.4891, 14.0419], [7.4941, 7.4942, 11.0097], [7.494, 7.4944, 14.0606], [7.494, 10.4892, 11.0037], [7.4939, 10.4995, 14.0419], [10.4898, 1.4989, 10.9894], [10.5196, 1.499, 14.0087], [10.487, 4.5013, 10.9912], [10.5176, 4.4707, 14.0726], [10.4888, 7.4943, 11.0036], [10.4991, 7.4944, 14.0418], [10.487, 10.4872, 10.9912], [10.5176, 10.5179, 14.0725]]}}}], "hops, with energies likewise": [{"hop": 1, "from form": 1, "to form": 1, "moves": ["Al goes 3.0 Å"], "saddle, eV": {"r²SCAN": 0.46, "PBEsol": 0.47, "RPBE": 0.41}, "r²SCAN Vineyard prefactor from form 1, THz": 0.7}], "directions": {"in any direction": {"the hops in one period of r²SCAN's route, each in some orientation and sense": [1], "limiting hop": {"r²SCAN": 1, "PBEsol": 1, "RPBE": 1}, "migration barrier, eV": {"r²SCAN": 0.46, "PBEsol": 0.47, "RPBE": 0.41, "spread": "0.06 eV, or 13% of their mean size"}, "activation energy, with its formation, eV": {"r²SCAN": 2.06, "PBEsol": 1.88, "RPBE": 1.68, "spread": "0.38 eV, or 20% of their mean size"}, "rates": {"r²SCAN unstable mode, i THz": 1.5, "r²SCAN Vineyard prefactor from form 1, in the fixed cell, THz": 0.7, "log10 of the passages over one such saddle each way, per second, over the number of defects in the lowest form": {"100 °C": {"r²SCAN": 5.6, "PBEsol": 5.6, "RPBE": 6.4, "spread": 0.8}, "300 °C": {"r²SCAN": 7.8, "PBEsol": 7.8, "RPBE": 8.3, "spread": 0.5}, "400 °C": {"r²SCAN": 8.4, "PBEsol": 8.4, "RPBE": 8.8, "spread": 0.4}}}, "log10 of the defect's own diffusion coefficient at 300 °C, in cm²/s": {"r²SCAN": -7.3, "PBEsol": -7.3, "RPBE": -6.8}, "log10 of δD, in cm³/s": {"100 °C": {"r²SCAN": -36.6, "PBEsol": -34.2, "RPBE": -31.5, "spread": 5.1}, "300 °C": {"r²SCAN": -26.9, "PBEsol": -25.3, "RPBE": -23.6, "spread": 3.3}, "400 °C": {"r²SCAN": -24.2, "PBEsol": -22.8, "RPBE": -21.4, "spread": 2.8}}, "limiting saddle, in r²SCAN": {"moving atoms": [{"element": "Al", "off the straight line": 0.21, "neighbours": {"Al": "2 at 2.53", "Os": "1 at 3.62"}, "Bader charge": -0.51}], "structure": {"elements, in order": "Al32Os16Al33Os32", "positions": [[0.0, 0.0, 6.5], [0.0, 0.0, 9.4977], [0.0, 2.9977, 6.5], [0.0, 2.9977, 9.4977], [0.0, 5.9953, 6.5], [0.0, 5.9953, 9.4977], [0.0, 8.993, 6.5], [0.0, 8.993, 9.4977], [2.9977, 0.0, 6.5], [2.9977, 0.0, 9.4977], [2.9977, 2.9977, 6.5], [2.9977, 2.9977, 9.4977], [2.9977, 5.9953, 6.5], [2.9977, 5.9953, 9.4977], [2.9977, 8.993, 6.5], [2.9977, 8.993, 9.4977], [5.9953, 0.0, 6.5], [5.9953, 0.0, 9.4977], [5.9953, 2.9977, 6.5], [5.9953, 2.9977, 9.4977], [5.9953, 5.9953, 6.5], [5.9953, 5.9953, 9.4977], [5.9953, 8.993, 6.5], [5.9953, 8.993, 9.4977], [8.993, 0.0, 6.5], [8.993, 0.0, 9.4977], [8.993, 2.9977, 6.5], [8.993, 2.9977, 9.4977], [8.993, 5.9953, 6.5], [8.993, 5.9953, 9.4977], [8.993, 8.993, 6.5], [8.993, 8.993, 9.4977], [1.4988, 1.4988, 7.9988], [1.4988, 4.4965, 7.9988], [1.4988, 7.4942, 7.9988], [1.4988, 10.4918, 7.9988], [4.4965, 1.4988, 7.9988], [4.4965, 4.4965, 7.9988], [4.4965, 7.4942, 7.9988], [4.4965, 10.4918, 7.9988], [7.4942, 1.4988, 7.9988], [7.4942, 4.4965, 7.9988], [7.4942, 7.4942, 7.9988], [7.4942, 10.4918, 7.9988], [10.4918, 1.4988, 7.9988], [10.4918, 4.4965, 7.9988], [10.4918, 7.4942, 7.9988], [10.4918, 10.4918, 7.9988], [0.0, 0.0043, 12.4937], [0.0, -0.1467, 15.4561], [0.0, 2.9933, 12.4937], [0.0, 3.1443, 15.456], [0.0, 6.0024, 12.4633], [0.0, 5.9984, 15.274], [0.0, 8.9859, 12.4633], [0.0, 8.9899, 15.274], [2.9895, 0.022, 12.4968], [2.9441, 0.0086, 15.3139], [2.9895, 2.9757, 12.4968], [2.9441, 2.989, 15.3139], [3.0108, 6.0, 12.4759], [2.9844, 5.9919, 15.2939], [3.0108, 8.9883, 12.4759], [2.9844, 8.9964, 15.2939], [5.9953, 0.0042, 12.5002], [5.9953, 0.0038, 15.3146], [5.9953, 2.9935, 12.5002], [5.9953, 2.9938, 15.3146], [5.9953, 5.9864, 12.4944], [5.9953, 5.986, 15.3003], [5.9953, 9.0019, 12.4944], [5.9953, 9.0023, 15.3003], [9.0011, 0.022, 12.4967], [9.0464, 0.0086, 15.3138], [9.0011, 2.9757, 12.4967], [9.0465, 2.989, 15.3139], [8.9798, 6.0, 12.4759], [9.0062, 5.9919, 15.2938], [8.9799, 8.9883, 12.4759], [9.0062, 8.9964, 15.2938], [0.0001, 1.4989, 17.3788], [1.4962, 1.4988, 10.9955], [1.4411, 1.4988, 14.0631], [1.5018, 4.4908, 10.9939], [1.5004, 4.5064, 13.9928], [1.5037, 7.4942, 10.9876], [1.5013, 7.4942, 14.0157], [1.5018, 10.4976, 10.9939], [1.5004, 10.4819, 13.9928], [4.4981, 1.4988, 11.0028], [4.4854, 1.4988, 14.0599], [4.497, 4.4895, 11.0022], [4.4846, 4.4857, 14.0497], [4.5036, 7.4942, 10.9964], [4.4976, 7.4942, 14.0446], [4.497, 10.4988, 11.0022], [4.4846, 10.5026, 14.0497], [7.4925, 1.4988, 11.0027], [7.5052, 1.4988, 14.0599], [7.4936, 4.4895, 11.0022], [7.506, 4.4857, 14.0497], [7.487, 7.4942, 10.9964], [7.493, 7.4942, 14.0446], [7.4936, 10.4988, 11.0022], [7.506, 10.5026, 14.0496], [10.4944, 1.4988, 10.9955], [10.5495, 1.4988, 14.0631], [10.4888, 4.4908, 10.9939], [10.4902, 4.5064, 13.9927], [10.487, 7.4942, 10.9876], [10.4893, 7.4942, 14.0157], [10.4888, 10.4976, 10.9939], [10.4902, 10.4819, 13.9928]]}}}}, "for reference, copper's adatom on (111), calculated alike": {"migration barrier, eV": {"r²SCAN": 0.05, "PBEsol": 0.05, "RPBE": 0.05}, "activation energy, with its formation, eV": {"r²SCAN": 0.94, "PBEsol": 0.99, "RPBE": 0.75}}, "doubts": ["Some of these results are doubtful; see the notes after them."], "notes_on_the_results": {"doubts": ["Among the single defects, which set the chemical potentials: The search found other magnetic states, lower by up to 0.22 eV in r²SCAN and 0.08 eV in RPBE. Their energies are used, but their structures weren't relaxed again. r²SCAN tends to overstate metals' magnetism."]}, "run_times": ["r²SCAN relaxation of the crystal, and its stresses in each functional, in the DFT code (2 atoms): 35 s on 16 vCPUs (AMD EPYC).", "r²SCAN relaxation of the clean face in the DFT code (7 atoms): 7 s on 16 vCPUs (AMD EPYC).", "r²SCAN relaxation, 2 runs (112 to 113 atoms): 8 to 15 s each on one H100.", "r²SCAN single point, with a search for lower electronic states, in the DFT code (112 atoms): 2,249 s on 16 vCPUs (Intel Xeon Platinum 8259CL).", "PBEsol single point, with a search for lower electronic states, in the DFT code, 3 runs (112 to 113 atoms): 15 to 23 s each on one H100.", "RPBE single point, with a search for lower electronic states, in the DFT code, 3 runs (112 to 113 atoms): 16 to 26 s each on one H100.", "r²SCAN vibrations in the DFT code (112 atoms): 26 s on one H100.", "search for forms and paths on a learned potential, 2 runs (113 atoms): 257 to 283 s each on 16 vCPUs (Intel Xeon).", "r²SCAN single points on proposed structures in the DFT code (113 atoms): 15 s on one H100.", "r²SCAN climbing-image elastic band in the DFT code (113 atoms): 46 s on one H100.", "r²SCAN single point, with a search for lower electronic states, in the DFT code, 2 runs (113 atoms): 31 to 46 s each on one H100.", "r²SCAN vibrations, for some of the atoms, in the DFT code, 4 runs (113 atoms): 114 to 197 s each on one H100."]}